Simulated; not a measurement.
{"formula": "MgPdAl2", "space_group": "Cmcm", "property": "plasma frequency and Fermi velocity", "method": {"name": "r²SCAN", "program": "The DFT code and BoltzTraP2 26.3.1", "known_error": "In our tests on 28 metals, its plasma frequencies missed the measured ones by 13% in the median and were mostly too high, most of all in the magnets Fe and FeSn, at 1.7 and 2.6 times the measured."}, "notes": ["BoltzTraP2 interpolated the bands from 4808 irreducible k-points. The sums over the Fermi surface are at 300 K, without spin–orbit coupling. The plasma frequency is Drude's, unscreened. All electrons are taken to have one mean free path λ, which isn't calculated. Correlations that make electrons heavier are left out."], "values": {"plasma_frequency_eV": 5.97, "rms_fermi_velocity_1e5_m_per_s": 8.93, "resistivity_times_mean_free_path_1e-16_ohm_m2": 13.1, "lowest_plasma_frequency_eV": 4.6, "highest_plasma_frequency_eV": 6.68, "resistivity_times_mean_free_path_along_best_axis_1e-16_ohm_m2": 11.0, "resistivity_times_mean_free_path_along_worst_axis_1e-16_ohm_m2": 19.1}, "structure": {"cell": {"a": 4.051, "b": 9.196, "c": 7.358}, "sites": [["Mg", "4c", 0, 0.0653, 0.25], ["Pd", "4c", 0, 0.7787, 0.25], ["Al", "8f", 0, 0.3545, 0.0556]], "relaxed_in": "r²SCAN", "starting_structure": "a calculated one from the Alexandria database"}, "ground_state": {"method": "r²SCAN", "program": "dft", "energy_above_hull_meV_per_atom": 5, "magnetic_order": "none"}, "notes_on_the_results": {"notes": ["The plasma frequency is 6.68 eV along a, 6.41 along c and 4.60 along b, with a root mean square of 5.97. On their own k-mesh, these sums have 0.29 states per eV and atom at the Fermi level.", "The resistivity times λ is 11.0 × 10⁻¹⁶ Ω m² along a, 11.6 along c and 19.1 along b, with a harmonic mean of 13.1.", "The remaining notes are on the crystal's structure and ground state.", "Another structure of this formula, one from Alexandria in space group Pnma, lies 5 meV per atom below the crystal."]}, "run_times": {"this_property": ["r²SCAN single point with band energies (8 atoms, 400 k-points, bands at 102 k-points): 14 s on 4 vCPUs (AMD EPYC).", "r²SCAN single point with band energies, 10 runs (8 atoms, 400 k-points): from 6 s (bands at 264 k-points) to 24 s (bands at 1,603 k-points) on 16 vCPUs (AMD EPYC), summing to 2.1 min.", "BoltzTraP2, band interpolation and Boltzmann transport, 4 runs (8 atoms, 5 bands): from 9 s (102 irreducible k-points) to 24 s (1,777 irreducible k-points) on 4 vCPUs (AMD EPYC), summing to 55 s.", "BoltzTraP2, band interpolation and Boltzmann transport (8 atoms, 5 bands, 4,808 irreducible k-points): 84 s on 32 vCPUs (AMD EPYC).", "Together these used 83 vCPU-minutes."]}}